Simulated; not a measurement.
{"formula": "La5B4N9", "space_group": "Pbcm", "property": "spin–orbit splittings at the band edges", "method": {"name": "r²SCAN with spin–orbit coupling", "program": "dft", "known_error": "In our tests on 11 semiconductors with no atom heavier than tellurium, r²SCAN's split-off energies were typically 5% under the measured ones (in Carrier and Wei, arXiv:cond-mat/0403409), while its gaps are usually too narrow, and its spin splittings have had only one test against measurement (Sakano et al., arXiv:1205.3005)."}, "notes": ["The bands, and so the gap, were made self-consistent with spin–orbit coupling, with no atom moved.", "The crystal has an inversion, which with time reversal keeps every level twofold, so no band's spins are split.", "The remaining notes are on the crystal's structure and ground state.", "The gap in r²SCAN is typically 20 to 30% too narrow, by our tests."], "structure": {"cell": {"a": 9.804, "b": 12.632, "c": 7.704}, "sites": [["La", "4c", 0.0101, 0.25, 0], ["La", "4d", 0.0053, 0.0049, 0.25], ["La", "4d", 0.3602, 0.8218, 0.25], ["La", "8e", 0.3456, 0.0853, 0.0035], ["B", "4d", 0.2441, 0.2588, 0.25], ["B", "4d", 0.4336, 0.5855, 0.25], ["B", "8e", 0.2263, 0.6288, 0.094], ["N", "4d", 0.1541, 0.3533, 0.25], ["N", "4d", 0.16, 0.6758, 0.25], ["N", "4d", 0.1785, 0.1533, 0.25], ["N", "4d", 0.3916, 0.2735, 0.25], ["N", "4d", 0.4669, 0.0022, 0.25], ["N", "8e", 0.1426, 0.5865, 0.5392], ["N", "8e", 0.3758, 0.6205, 0.0832]], "relaxed_in": "r²SCAN", "starting_structure": "a calculated one from the Materials Project"}, "values": {"r²SCAN_gap_without_the_coupling_eV": 1.56, "r²SCAN_gap_with_the_coupling_eV": 1.56, "valence_top_at": "Γ", "conduction_bottom_at": "Γ", "valence_spin_splitting_meV": 0, "valence_spin_splitting_coefficient_α_eV_Å": 0, "conduction_spin_splitting_meV": 0, "conduction_spin_splitting_coefficient_α_eV_Å": 0}, "ground_state": {"method": "r²SCAN", "program": "dft", "energy_above_hull_meV_per_atom": 3, "magnetic_order": "none"}, "notes_on_the_results": {"notes": ["Without the coupling, neither edge is a threefold level that lies clear of the other bands, so no split-off energy is given."]}, "run_times": {"this_property": ["r²SCAN+SOC single point with band energies (72 atoms, 12 k-points, with a search for the band edges over many further k-points): 2.1 min on 16 vCPUs (AMD EPYC)."]}}